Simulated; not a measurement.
{"formula": "K3Sb", "space_group": "Fm-3m", "property": "point defect", "of": {"defect": "K vacancy", "site": ["K", "8c", 0.25, 0.25, 0.25]}, "method": {"name": "HSE06 supercell at one k-point, with the atoms held where r²SCAN+rVV10 left them after a search in PBEsol, and corrected for its size", "program": "VASP 6.6.1, with our DFT code for the band gap and the permittivities, and pydefect 0.10.1 for the correction", "known_error": "This sort of defect wasn't checked systematically, but donors' levels deeper than 0.1 eV were 0.3 eV from measured ones on average, and anion vacancies' 0.5 eV; it binds localised holes less deeply than our study in r²SCAN, by up to 2 eV in the widest gaps."}, "notes": ["Only the nearest neighbours are listed, so longer bonds may be left out.", "The remaining notes are on the crystal's structure and ground state.", "The gap in r²SCAN+rVV10 is typically 20 to 30% too narrow, by our tests.", "With spin–orbit coupling a gap in r²SCAN+rVV10 is usually too narrow, so it needn't be nearer the real one than the gap without."], "caution": "Some of these results are doubtful; see the notes after them.", "values": {"host_band_gap_eV": 1.47, "stable_charges": [0, -1], "further_charges_may_be_stable": true, "transition_levels": [{"charges": "0/-1", "above_valence_band_eV": null, "below_conduction_band_eV": null}]}, "structure": {"cell": {"a": 8.382}, "sites": [["K", "4a", 0, 0, 0], ["K", "8c", 0.25, 0.25, 0.25], ["Sb", "4b", 0.5, 0.5, 0.5]], "relaxed_in": "r²SCAN+rVV10", "starting_structure": "a measured one from the Crystallography Open Database"}, "ground_state": {"method": "r²SCAN+rVV10", "program": "our DFT code", "energy_above_hull_meV_per_atom": 0, "magnetic_order": "none"}, "notes_on_the_results": {"notes": ["Charges from +1 to −1 were calculated, in a supercell of 48 atoms whose images lie 11.9 Å apart. There, at one mean-value k-point, away from Γ, VASP relaxed eight defect structures with PBEsol, and then, with r²SCAN+rVV10, the best at each charge that the defect held. A relaxation stops, often at its first step in the second functional, once it is predicted to gain under 4 meV more in the first or 8 meV in the second, and that gain is counted. One that runs out of steps may have up to 50 meV left. The size correction (after Kumagai and Oba) uses a static permittivity of 14.3. Of two sites it is on the one that is lowest at a charge of −1, by 0.13 eV in PBEsol. Its other charges were started only there, and on another site its levels may differ.", "VASP then ran HSE06 on two of the defect's structures and on the perfect cell, with the atoms held. Those are the states that were stable in r²SCAN or might become so, and the hybrid hasn't tested any other charge. The valence-band top is the perfect cell's highest level, moved by r²SCAN's step from its k-point to the true top, and the gap of 1.5 eV is HSE06's by our DFT code. These values leave out spin–orbit coupling, which narrows the ground state's gap by 0.13 eV.", "As the Fermi level rises through the gap, the defect's charge goes from 0 to −1. (0/−1) isn't settled: at a charge of 0, the study in r²SCAN, with self-interaction taken out, traps its hole, and the hybrid binds it less than that study does, and by under 0.6 eV if at all, on a structure from that study. It isn't known whether the defect can turn positive.", "Counting from the valence-band top, the study from r²SCAN+rVV10's energies, in the same gap, has (0/−1) at 0.42 eV. That study's energy at a charge of 0 isn't plain r²SCAN's, whose self-interaction tends to spread a carrier. The trapped hole's energy is taken from its orbital, as calculated in the same structure without that carrier.", "At a charge of −1, one K atom nearby moves 1.3 Å, to lie between two empty sites, and then has 9 K at 3.54 to 4.11 Å and 3 Sb at 3.62 to 3.66 Å, while 3 other K atoms move 1.0 to 1.1 Å towards the site.", "In HSE06 some of the charge is in a band at a charge of 0, so that state is left out.", "With self-interaction taken out, the study in r²SCAN traps a hole 0.42 eV from the valence-band top, at a charge of 0. Methods can differ by half an eV or more on such a carrier, even on one structure.", "These further numbers aren't settled. A state at a charge of 0 isn't counted, since some of the charge is in a band. If it is counted, then by HSE06's own states, at 0 and −1, (0/−1) lies 0.12 eV above the valence-band top. The energy of so spread a hole depends on the cell. At its one k-point, the perfect crystal's highest filled level lies 0.01 eV below the valence-band top, and the hole gains up to 0.07 eV by exchange with itself.", "No starting structure put a second hole into the first one's distortion, so a state with two may lie lower than any here, which would deepen its level or add one.", "Another form of this crystal is 1 meV per atom lower, so this one may be unstable to a distortion that this supercell can't hold."]}, "run_times": {"this_property": ["Our DFT code, r²SCAN single point, 2 runs (4 atoms): 6 s (4×4×4 k-mesh) and 6 s (7×7×7 k-mesh) on 4 vCPUs (AMD EPYC).", "Our DFT code, r²SCAN single point with band energies, 2 runs (4 atoms, 4×4×4 k-mesh): 5 s (bands at 2 k-points) and 7 s (bands at 32 k-points) on 4 vCPUs (AMD EPYC).", "Our DFT code, HSE06 single point (4 atoms, 5×5×5 k-mesh): 11 s on 16 vCPUs (AMD EPYC).", "Our DFT code, r²SCAN single point with band energies (4 atoms, 5×5×5 k-mesh, bands at 4 k-points): 5 s on 4 vCPUs (AMD EPYC).", "Our DFT code, r²SCAN DFPT Γ-point phonons, permittivity and Born charges with their ground state (4 atoms, 6×6×6 k-mesh, further k-points of its own for the field's response): 28 s on 4 vCPUs (AMD EPYC).", "pydefect, finite-size charge corrections, 16 runs: 2 to 4 s each on 4 vCPUs, summing to 40 s.", "Its runs, timed or not, include those on the perfect crystal, and the semilocal search for the defect's structures."]}}